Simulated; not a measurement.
{"fragment": "CHOH", "formula": "CH2O", "face": "Ni(111)", "about": "Part of a network of reactions for the thermal atomic layer deposition of Ni on itself. The slab was cut from the crystal at rev-vdW-DF2's lattice (a = 3.497 Å), and is 6.1 Å thick, with its lowest 50% of atoms held. It's a magnet in rev-vdW-DF2, with up to 0.7 μB on an atom, and the learned potentials that proposed its structures take no spin. In rev-vdW-DF2's tests of this slab with Cl, CO and an adatom, a finer k-mesh than the energies' moved an energy of adsorption by up to 0.01 eV (0.8%), a wider cell (where the site was the same) by 0.007 eV (0.4%), and more held layers by 0.01 eV (0.6%), where the percentages are of those energies' mean size. r²SCAN+rVV10 makes the clean slab a stronger magnet than rev-vdW-DF2 does (0.81 μB an atom against 0.65), and can stand apart on it: counted from CH₄ and H₂, it puts a C atom 0.48 eV higher, against at most 0.13 on the pure metals without spin.", "method": "Plane-wave PAW DFT. rev-vdW-DF2 made the structures and vibrations, from starts that learned potentials proposed, and r²SCAN+rVV10, optB88-vdW and RPBE are single points on those structures. optB88-vdW is close kin to rev-vdW-DF2, so their agreement shows little, and RPBE has no dispersion, so it binds large fragments too weakly. A star marks what is adsorbed. Each fragment is alone in its cell on a clean face, where a film that grows is crowded and rough. Energies are electronic, with no zero-point energy unless they say so. The slab is Ni64, with its lowest 32 atoms held, in a cell of 0.85 nm² by 22.5 Å, with a dipole correction. Its k-mesh is 2×2 shifted for structures and 3×3 shifted for energies, which are extrapolated from a Gaussian smearing of 0.2 eV. Each energy had a search for lower electronic states. rev-vdW-DF2's also tested for a magnet, and the other methods have spin only where it found one. Free molecules and solids were relaxed in rev-vdW-DF2 too, in cells and meshes of their own, and each method has one cutoff for them and the slab. Atoms count as bonded within 1.22 times the sum of their covalent radii plus 0.1 Å, and hollows of different stacking aren't told apart. Wavenumbers are with the slab held still, so by the reduced mass the stretch of a bond to one of its atoms is too low, by up to about half where that atom is much the lighter.", "search": "The learned potential PET-MAD relaxed 40 starts, which were made by docking it at random sites. It then tried 16 changes to the lowest. Another learned potential relaxed 96 more starts. DFT relaxed 3 of the proposed structures.", "known_errors": ["Against 9 binding energies of H, O and small molecules on Ru, Rh and Ir, derived from measurements, the mean absolute error was 0.33 eV (29% of the mean size) in rev-vdW-DF2, 0.49 (43%) in r²SCAN+rVV10, 0.33 (29%) in optB88-vdW and 0.29 (25%) in RPBE. In rev-vdW-DF2, all of them were too strong. RPBE's error is mostly that of NH₃ and two alkanes, which it binds too weakly or not at all. In rev-vdW-DF2, 7 differences between them of over 0.2 eV (0.61 on average) were 25% off, and 100% had the right sign. So rev-vdW-DF2 missed our pass mark (0.2 eV and 25%, with differences under 50% off and 85% right in sign). Trends between faces are barely tested. No measured case had a halogen, a precursor or a large ligand, or was on Mo or a compound.", "A random 75 early fragments were searched again, about three times as hard and from another seed. In rev-vdW-DF2 that found a state over 0.1 eV lower (3% of a mean formation energy) in 6 of them, by at most 0.8 eV. The larger ones among them had had about 50 to 65 starts on PET-MAD, where later ones have 112."], "first_starts_that_became_something_else_on_PET-MAD": {"COH* + H*": 8}, "formation_energy_eV": {"reaction": "CH4(g) + H2O(g) → CHOH* + 2 H2(g)", "rev-vdW-DF2": 1.41, "r²SCAN+rVV10": 1.6, "optB88-vdW": 1.46, "RPBE": 2.18, "range": "0.77 eV, 46% of their mean size (0.19 eV without RPBE)", "signs": "agree"}, "in_rev-vdW-DF2": {"bonded": "C to 3 Ni; H to 1 Ni", "bonds_to_the_slab_Å": {"C1–Ni(s)": [1.92, 1.92, 2.0], "H2–Ni(s)": [1.68]}, "own_bonds_Å": {"C1–H2": 1.19, "C1–O3": 1.36, "O3–H4": 0.98}, "bader_charge_e": -0.23, "bader_charges_e": {"C1": 0.22, "H2": 0.01, "O3": -1.03, "H4": 0.56}, "work_function_eV": {"clean": 5.33, "with_it": 5.11}, "d_band_centre_of_the_bonded_atoms_when_clean_eV": -1.46, "moment_of_the_cell_μB": {"clean": 41.45, "with_it": 40.18}, "largest_move_of_a_slab_atom_Å": 0.09, "wavenumbers_cm-1": "106 115 280 290 384 449 660 1102 1206 1568 2075 3499", "poses_and_their_eV_above_it_on_the_structures_mesh": [["C to 3 Ni; H to 1 Ni", 0.0], ["C to 3 Ni; H to 1 Ni", 0.03], ["C to 2 Ni; O to 1 Ni", 0.23]], "structure_Å": "C1 0.00 0.00 1.39; H2 1.01 0.55 1.71; O3 -0.50 -0.27 2.63; H4 -1.36 -0.73 2.51; Ni(s) 1.30 0.75 0.08; Ni(s) 0.03 -1.40 0.08; Ni(s) -1.19 0.73 0.07"}, "run_times": ["a search for a fragment's poses with the learned potential PET-MAD (68 atoms): 195 s on 16 vCPUs (Intel Xeon).", "relaxations with a learned potential, and not DFT (68 atoms): 4 s on one shared H100.", "rev-vdW-DF2 relaxation of a slab, 4 runs (64 to 68 atoms): 78 to 389 s each on 16 vCPUs (AMD EPYC, Intel Xeon).", "rev-vdW-DF2 single point on a slab, with a search for lower electronic states, 3 runs (64 to 68 atoms): 145 to 168 s each on 16 vCPUs (AMD EPYC, Intel Xeon).", "r²SCAN+rVV10 single point on a slab, with a search for lower electronic states, 2 runs (64 to 68 atoms): 550 to 1,704 s each on 16 vCPUs (Intel Xeon).", "optB88-vdW single point on a slab, with a search for lower electronic states, 2 runs (64 to 68 atoms): 158 to 303 s each on 16 vCPUs (AMD EPYC, Intel Xeon).", "RPBE single point on a slab, with a search for lower electronic states, 2 runs (64 to 68 atoms): 115 to 316 s each on 16 vCPUs (AMD EPYC, Intel Xeon).", "rev-vdW-DF2 force constants of an adsorbate by finite differences in the DFT code (68 atoms): 1,067 s on 16 vCPUs (Intel Xeon)."]}